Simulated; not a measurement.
{"series": "The hops that limit the travel of guests between the sites in SiGe ordered as zinc blende, at the charge +2", "what_changes": "the guest", "about": "These values are gathered from the members' own records, and the series may have further members that aren't given here. A pair of members is compared in the methods that have both. The methods disagree on it if two put it in opposite orders, each by more than any stated margin, and it's otherwise too close to tell if one is within that margin. Signs are counted likewise. A percentage is null where the mean size is within the margin. Agreement between methods doesn't show that they're right.", "quantities": [{"quantity": "the migration volume, in Å³", "methods_and_checks": ["Plane-wave PAW DFT, from supercells' stresses, with each method on its own lattice. This kind missed its check against measurements. The main methods missed five measured migration volumes, all small, by 93% of their mean size on average. Only one was in a host with a gap, germanium, where r²SCAN has the right sign but over twice the size. No saddle's anisotropy was checked. A migration volume can depend on the supercell's size, mostly in oxides and Ge. In r²SCAN a larger supercell changed 13 of 77 migration volumes by over 10% and 0.5 Å³, with a median of 19% among those. Ten of them were among the 32 in oxides, and two among the five in Ge."], "members": [{"member": "an interstitial Ca", "r²SCAN": 4.7, "HSE06": 4.7, "PBEsol": 4.6}, {"member": "an interstitial Mg", "r²SCAN": 5.1, "HSE06": 5.0, "PBEsol": 4.9}, {"member": "an interstitial Zn", "r²SCAN": 3.7, "HSE06": 3.7, "PBEsol": 3.5}, {"member": "an interstitial vanadium", "r²SCAN": 8.7, "HSE06": 8.4, "PBEsol": 10.5}], "agreement": {"margin": 0.7, "all methods": {"on_each_member's_sign": {"agree": 4, "disagree": 0}, "on_each_pair's_order": {"agree": 5, "disagree": 0, "too_close_to_tell": 1}}, "HSE06 against r²SCAN": {"on_each_member's_sign": {"agree": 4, "disagree": 0}, "on_each_pair's_order": {"agree": 5, "disagree": 0, "too_close_to_tell": 1}, "mean_difference": -0.1, "mean_absolute_difference_as_percent_of_the_mean_size": 1.8, "mean_absolute_difference_in_changes_between_members_as_percent_of_their_mean_size": 6.5}, "PBEsol against r²SCAN": {"on_each_member's_sign": {"agree": 4, "disagree": 0}, "on_each_pair's_order": {"agree": 5, "disagree": 0, "too_close_to_tell": 1}, "mean_difference": 0.325, "mean_absolute_difference_as_percent_of_the_mean_size": 10.4, "mean_absolute_difference_in_changes_between_members_as_percent_of_their_mean_size": 39.6}}}]}